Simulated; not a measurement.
{"formula": "Mg3Cu2Ga4", "space_group": "C2/m", "property": "optical response and colour of a metal", "method": {"name": "r²SCAN", "program": "dft", "known_error": "In our tests on 21 metals, its reflectance near 633 nm missed the measured one by 4 percentage points in the median, but by 19 to 28 in copper, TiN and AuAl₂, and in an earlier test by 38 in VN."}, "notes": ["The spectrum is that of independent particles, without local fields or spin–orbit coupling. The free electrons' damping isn't calculated, but taken as 0.1 eV. The transitions between bands are smeared by 0.1 eV, and their lifetimes, which would smooth peaks and dips, are left out.", "A reflectance is a flat surface's at normal incidence, and the colour is that of its mirror reflection in daylight. They and ε are means over polarisations. The film is free-standing and has that mean ε, and the sunlight is AM1.5G. The sphere is far smaller than the wavelength, and a value for a range is a mean over photon energy. The dip is the lowest clear local minimum from 390 to 750 nm, and its place is only rough.", "r²SCAN puts the filled d bands of Cu too high, so any transitions from them begin too low, in a true metal by some tenths of an eV.", "The lowest plasmon is taken as the first energy at which ε₁ rises through zero with an ε₂ under 2, or under 5 if that zero is sharp. The strongest peak of energy loss can lie far higher. Over 8 eV ε₁ often grazes zero, so the plasmon can be many eV wide, and another zero could have counted. Its energy hasn't been tested against measurement."], "caution": "The crystal's structure or ground state is in some doubt; see the notes after the results.", "values": {"unscreened_plasma_energy_of_free_electrons_eV": 6.19, "least_unscreened_plasma_energy_over_polarisations_eV": 5.38, "polarisation_of_plasmon_and_onset": "in the direction in which the crystal conducts best", "lowest_plasmon_eV": 13.42, "interband_onset_eV": null, "reflectance_percent": {"450 nm": 71, "550 nm": 68, "633 nm": 64, "650 nm": 64}, "permittivity_at_633_nm": {"ε1": -3.5, "ε2": 24}, "dip_in_reflectance": {"wavelength_nm": 750, "reflectance_percent": 63}, "interband_ε2": {"0.5 eV": 78, "0.75 eV": 64, "1 eV": 50, "1.25 eV": 30, "1.5 eV": 22, "2 eV": 24, "3 eV": 15, "5 eV": 4.0}, "plasmonic_quality_−ε1/ε2_at_633_nm": 0.14, "colour_CIELAB": {"L*": 86, "a*": -2, "b*": -3, "C*": 3}, "sunlight_absorbed_by_an_opaque_piece_percent": 28, "daylight_through_a_10_nm_film_percent": 15, "width_of_hyperbolic_range_eV": 0.0, "absorption_of_a_small_sphere_in_water_um2_per_um3": {"400 to 700 nm": 10, "700 to 1350 nm": 4.1}, "mean_interband_ε2_from_800_to_2500_nm": 47}, "structure": {"cell": {"a": 9.635, "b": 4.166, "c": 8.285, "beta": 114.59}, "sites": [["Mg", "2a", 0, 0, 0], ["Mg", "4i", 0.3192, 0, 0.37], ["Cu", "4i", 0.4104, 0, 0.7391], ["Ga", "4i", 0.0211, 0, 0.3576], ["Ga", "4i", 0.2626, 0, 0.9156]], "relaxed_in": "r²SCAN", "starting_structure": "a calculated one from the Alexandria database"}, "ground_state": {"method": "r²SCAN", "program": "dft", "energy_above_hull_meV_per_atom": 50, "magnetic_order": "none"}, "notes_on_the_results": {"notes": ["The free electrons' plasma energy is 6.19 eV (6.8 at 37° from c, 6.3 along b and 5.4 at 12° from a). The plasmon is given for light polarised in the direction in which the crystal conducts best. With the transitions between bands, the lowest plasmon lies at 13.42 eV, where that polarisation's ε₁ rises through zero and ε₂, with the free electrons' part, is 0.38.", "Up to 8 eV, the mean ε₂ of the transitions between bands has a local peak of 30 at 2.4 eV. For light polarised in the direction in which the crystal conducts best, the ε₂ of the transitions between bands is already over 1 at 0.3 eV, the lowest energy that is looked at, so no onset is given. A clear window, in which it stays under 1 just above the plasmon, is looked for only where the plasmon lies under 5 eV.", "At 633 nm, by axis, ε is −23 + 16i at 48° from a, 5.3 + 26i along b and 7.8 + 30i at 24° from c. Depending on the polarisation, the reflectance runs from 55 to 81%, a contrast of 26 points.", "The absorption of a small sphere of it in water has no strong, clear peak between 0.5 and 5 eV, but rises to 92 μm² per μm³ by 5 eV. The sphere's plasmon needs ε₁ near −3.5 and a small ε₂.", "From 1.54 eV to 2.32 eV, ε₁ is negative for one polarisation and positive for another. But to count as hyperbolic it has to be larger in size than ε₂ in both, and no such range is 0.05 eV wide. Within that stretch it comes nearest at 1.88 eV, where ε is −26 + 17i at 48° from a and 7.4 + 27i at 24° from c.", "The remaining notes are on the crystal's structure and ground state.", "The crystal's relaxation moved far from the starting structure."]}, "run_times": {"this_property": ["r²SCAN single point with independent-particle optics (9 atoms, 480 k-points, 240-point k-mesh for the optics, 108 bands, k·p interpolation between the k-points): 23 s on 16 vCPUs (AMD EPYC)."]}}